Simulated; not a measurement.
{"formula": "La2Al3Sn3", "space_group": "Pmmm", "property": "relaxed structure and formation energy", "method": {"name": "r²SCAN", "program": "dft", "known_error": "On alloys and other crystals with few anions or none in our tests, it missed measured formation enthalpies by 0.05 eV per atom and volumes by 1.5% on average. Its competing phases and elements may have used any of our builds. Put on one zero, their energies agreed within 0.13 meV per atom in nine of ten, but about one magnetic run in fifty ended in another state."}, "notes": ["A learned potential took the relaxation's first steps, and DFT finished it. No distortion of lower symmetry was looked for, except any that an order of spins or orbitals brings, so the crystal may be unstable against one.", "The values with spin–orbit coupling rest on a further run, with no atom moved. All the others leave it out.", "The hull is built from a list of measured and predicted phases of these elements, in the same method. Most of those were relaxed by a learned potential and then loosely by DFT, which in a few left the potential's cell as it was.", "The states at the Fermi level are averaged over about 0.1 eV.", "A label such as Al1 counts that element's sites, in the structure's order.", "The formation energy is relative to double hcp La, fcc Al and grey Sn.", "Our list of phases has no other structure of this formula, so none was compared.", "r²SCAN puts grey tin, the reference for Sn, about 0.1 eV per atom too far below white tin, the metal (against the real difference in Mehl et al., arXiv:2010.07168). So a metal's formation energy can be about 0.1 eV too high for each Sn atom, as our fit to measured intermetallics also finds, with a wide scatter. That changes its energy above the hull only where elemental Sn is a competing phase."], "structure": {"cell": {"a": 4.569, "b": 4.586, "c": 9.52}, "sites": [["La", "2q", 0, 0, 0.2478], ["Al", "1b", 0.5, 0, 0], ["Al", "2t", 0.5, 0.5, 0.2181], ["Sn", "1d", 0.5, 0, 0.5], ["Sn", "1e", 0, 0.5, 0], ["Sn", "1g", 0, 0.5, 0.5]], "relaxed_in": "r²SCAN", "before_relaxation": {"source": "a guess, made by putting other elements into another crystal's structure, and relaxing or resizing it with learned potentials", "space_group": "Pmmm", "cell": {"a": 4.553, "b": 4.577, "c": 9.346}, "sites": [["La", "2q", 0, 0, 0.2479], ["Al", "1b", 0.5, 0, 0], ["Al", "2t", 0.5, 0.5, 0.2209], ["Sn", "1d", 0.5, 0, 0.5], ["Sn", "1e", 0, 0.5, 0], ["Sn", "1g", 0, 0.5, 0.5]]}}, "values": {"formation_energy_eV_per_atom": -0.422, "energy_above_hull_meV_per_atom": 109, "cohesive_energy_eV_per_atom": 3.97, "band_gap_eV": 0.0, "states_at_fermi_level_per_eV_per_atom": 0.56, "unenhanced_sommerfeld_coefficient_mJ_per_K2_per_mol_of_atoms": 1.32, "density_g_per_cm3": 5.95, "volume_Å3_per_atom": 24.93, "magnetic_order": "none", "formation_energy_with_spin_orbit_eV_per_atom": -0.424, "band_gap_with_spin_orbit_eV": 0.0, "states_at_fermi_level_with_spin_orbit_per_eV_per_atom": 0.56, "dimensions_of_bonding": 3, "is_polar": false, "nearest_neighbours_Å": {"Al–Al": 3.09, "Al–Sn": 3.09, "Sn–Sn": 3.24, "La–Al": 3.25}, "neighbours": {"La": "6 Al (4 at 3.25 and 2 at 3.28 Å) and 6 Sn (2 at 3.29, 2 at 3.31 and 2 at 3.32 Å) [cuboctahedron]", "Al1": "4 Al at 3.09 Å, 4 Sn at 3.24 Å and 4 La at 3.28 Å [cuboctahedron]", "Al2": "2 Sn at 3.09 Å, 2 Al at 3.09 Å and 4 La at 3.25 Å", "Sn1": "4 Sn at 3.24 Å and 4 La at 3.31 Å", "Sn2": "8 Al (4 at 3.09 and 4 at 3.24 Å) and 4 La at 3.29 Å [cuboctahedron]", "Sn3": "4 Sn at 3.24 Å and 4 La at 3.32 Å"}, "lowest_mixture_of_other_formulas": [{"formula": "LaAlSn", "space_group": "I4_1md", "share_of_atoms": 0.5, "formation_energy_eV_per_atom": -0.687, "structure_is_by_analogy": true}, {"formula": "La2Sn5", "space_group": "Cmmm", "share_of_atoms": 0.292, "formation_energy_eV_per_atom": -0.641, "structure_is_from": "the Materials Project"}, {"formula": "Al", "share_of_atoms": 0.208}], "energy_above_that_mixture_meV_per_atom": 109}, "notes_on_the_results": {"notes": ["The relaxed crystal is itself among the listed phases, one built by analogy with a form of La₂In₃Sn₃.", "No lower state came from starting with parallel or opposed spins."]}, "run_times": {"relaxation_and_ground_state": ["The learned potential PET-MAD, first guess at the structure, which DFT may not use (8 atoms): 13 s on 4 vCPUs (AMD EPYC).", "r²SCAN single point, 9 runs (8 atoms): from 8 s (160 k-points, light settings) to 23 s (180 k-points, spin-polarised, light settings) on 4 vCPUs, summing to 2.2 min.", "r²SCAN single point, 4 runs (16 atoms, 80 k-points, spin-polarised, light settings): 7 to 10 s each on 16 vCPUs (AMD EPYC), summing to 35 s.", "r²SCAN relaxation, 2 runs (8 atoms, 7 steps): 12 s (196 k-points) and 19 s (448 k-points) on 16 vCPUs (AMD EPYC).", "r²SCAN single point with band energies (8 atoms, 216 k-points, bands at 203 k-points): 8 s on 16 vCPUs (AMD EPYC).", "r²SCAN single point with density of states (8 atoms, 147 k-points, 1,176-point k-mesh for the density of states): 8 s on 16 vCPUs (AMD EPYC).", "r²SCAN+SOC single point with density of states (8 atoms, 147 k-points, 1,176-point k-mesh for the density of states): 22 s on 16 vCPUs (AMD EPYC).", "Together these used 37 vCPU-minutes."]}}